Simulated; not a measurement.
{"formula": "NiPdAs", "space_group": "P-62m", "property": "relaxed structure and formation energy", "method": {"name": "r²SCAN", "program": "dft", "known_error": "On compounds other than oxides and halides in our tests, it missed measured formation enthalpies by 0.06 eV per atom and volumes by 1.6% on average. Its competing phases and elements may have used any of our builds. Put on one zero, their energies agreed within 0.13 meV per atom in nine of ten, but about one magnetic run in fifty ended in another state."}, "notes": ["A learned potential took the relaxation's first steps, and DFT finished it. No distortion of lower symmetry was looked for, except any that an order of spins or orbitals brings, so the crystal may be unstable against one.", "The hull is built from a list of measured and predicted phases of these elements, in the same method. Most of those were relaxed by a learned potential and then loosely by DFT, which in a few left the potential's cell as it was.", "In our tests the cohesive energies of 22 transition metals missed by 0.4 eV per atom on average, and a compound carries its elements' errors in proportion.", "The states at the Fermi level are averaged over about 0.1 eV.", "A label such as As1 counts that element's sites, in the structure's order.", "A real form can lie above another if it is made at high pressure or temperature. DFT can also misrank two forms, as r²SCAN puts rutile above anatase, and hcp Co above bcc."], "structure": {"cell": {"a": 6.176, "c": 3.753}, "sites": [["Ni", "3f", 0.2492, 0, 0], ["Pd", "3g", 0.5884, 0, 0.5], ["As", "1b", 0, 0, 0.5], ["As", "2c", "1/3", "2/3", 0]], "relaxed_in": "r²SCAN", "before_relaxation": {"source": "a calculated one from the Materials Project", "space_group": "P-62m", "cell": {"a": 6.185, "c": 3.746}, "sites": [["Ni", "3f", 0.2493, 0, 0], ["Pd", "3g", 0.5895, 0, 0.5], ["As", "1b", 0, 0, 0.5], ["As", "2c", "1/3", "2/3", 0]]}}, "values": {"formation_energy_eV_per_atom": -0.309, "energy_above_hull_meV_per_atom": 27, "cohesive_energy_eV_per_atom": 4.18, "band_gap_eV": 0.0, "states_at_fermi_level_per_eV_per_atom": 0.62, "unenhanced_sommerfeld_coefficient_mJ_per_K2_per_mol_of_atoms": 1.47, "density_g_per_cm3": 9.64, "volume_Å3_per_atom": 13.78, "magnetic_order": "none", "dimensions_of_bonding": 3, "is_polar": false, "nearest_neighbours_Å": {"Ni–As": 2.36, "Pd–As": 2.54}, "neighbours": {"Ni": "4 As (2 at 2.36 and 2 at 2.43 Å), 2 Ni at 2.67 Å and 6 Pd (2 at 2.81 and 4 at 2.91 Å) [NiAs₄ tetrahedron, angles 98 to 115°]", "Pd": "5 As (1 at 2.54 and 4 at 2.65 Å), 6 Ni (2 at 2.81 and 4 at 2.91 Å) and 4 Pd at 3.23 Å", "As1": "6 Ni at 2.43 Å and 3 Pd at 2.54 Å [AsNi₆Pd₃ tricapped trigonal prism]", "As2": "3 Ni at 2.36 Å and 6 Pd at 2.65 Å [AsNi₃Pd₆ tricapped trigonal prism]"}, "lowest_mixture_of_other_formulas": [{"formula": "NiPd2As2", "space_group": "Ibam", "share_of_atoms": 0.507, "formation_energy_eV_per_atom": -0.381, "structure_is_by_analogy": true}, {"formula": "Ni8Pd3As4", "space_group": "Fm-3m", "share_of_atoms": 0.435, "formation_energy_eV_per_atom": -0.267, "structure_is_from": "OQMD"}, {"formula": "Pd3As", "space_group": "I-4", "share_of_atoms": 0.058, "formation_energy_eV_per_atom": -0.368, "structure_is_from": "the Materials Project"}], "energy_above_that_mixture_meV_per_atom": 22}, "measured": ["Measured on PdNiAs (majakite): density 10.42 g/cm³ (X-ray density).", "Measured on PdNiAs (majakite): density 10.5 g/cm³ (calculated from cell, X-ray)."], "notes_on_the_results": {"notes": ["Through its 4 As, Ni shares edges with 2 Ni and 6 Pd, and corners with 10 Ni (Ni–As–Ni 101 to 143°) and 6 Pd. Through its 5 As, Pd shares edges with 6 Ni and 6 Pd, and corners with 6 Ni and 10 Pd (Pd–As–Pd 120 to 139°).", "The formation energy is relative to ferromagnetic fcc Ni, fcc Pd (ferromagnetic in r²SCAN, unlike the real metal; the moments lower that metal by about 10 meV per Pd atom) and black As (not its usual form).", "The crystal lies 27 meV per atom above another structure of this formula, one built by analogy with a form of NiPdTe, in space group Pnma. That structure has a formation energy of −0.336 eV per atom and 14.1 Å³ per atom, and is listed with 12 atoms in its primitive cell. On its own mesh of k-points, that structure's gap is zero in r²SCAN.", "The relaxed crystal is itself among the listed phases, one from the Materials Project, and the Materials Project or the COD lists a sample in its space group.", "No lower state came from starting with parallel or opposed spins."]}, "run_times": {"relaxation_and_ground_state": ["r²SCAN single point, 11 runs: from 10 s (9 atoms, 360 k-points, light settings) to 3.0 min (18 atoms, 180 k-points, spin-polarised, light settings) on 4 vCPUs, summing to 8.8 min.", "r²SCAN relaxation (9 atoms, 360 k-points, 8 steps): 22 s on 4 vCPUs (Intel Xeon 6975P-C).", "r²SCAN single point with band energies (9 atoms, 539 k-points, bands at 180 k-points): 35 s on 4 vCPUs (Intel Xeon 6975P-C).", "Together these used 39 vCPU-minutes."]}}